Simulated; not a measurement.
{"formula": "C10H18F6N4Si", "space_group": "P2_1/c", "property": "refractive index and optical absorption", "method": {"name": "r²SCAN+rVV10 by independent particles, moved to HSE06's gap, without excitons, local fields, phonons or spin–orbit coupling", "program": "dft", "known_error": "In our tests on three crystals of molecules or rare-gas atoms the refractive index was 6 to 9% too high, partly because their relaxed cells are denser than the measured ones."}, "notes": ["Local fields, which are strong in a molecule or a molecular ion, would lower the index most along its bonds, and can halve the birefringence.", "The onsets rest on HSE06's gap, which is too narrow in such crystals, and leave out excitons, which lower a real edge and so take back much of that error, or reverse it. In our two tests, that gap lay 0.3 and 0.4 eV above the measured edge of absorption.", "Coordinates of k are in the reciprocal axes of the conventional cell.", "The remaining notes are on the crystal's structure and ground state.", "In a crystal of molecules, the gap in r²SCAN+rVV10 was typically 35 to 45% narrower than by G₀W₀ in our tests."], "structure": {"cell": {"a": 8.195, "b": 9.543, "c": 11.626, "beta": 134}, "sites": [["N", "4e", 0.0089, 0.0194, 0.3629], ["N", "4e", 0.3139, 0.6041, 0.0305], ["H", "4e", -0.0053, 0.7075, 0.8525], ["H", "4e", 0.1562, 0.2236, 0.4541], ["H", "4e", 0.2627, 0.5335, 0.3836], ["H", "4e", 0.2471, 0.6674, 0.2681], ["H", "4e", 0.3388, 0.4968, 0.2749], ["H", "4e", 0.3604, 0.6829, 0.579], ["H", "4e", 0.4192, 0.2062, 0.2589], ["H", "4e", 0.4399, 0.2359, 0.4189], ["H", "4e", 0.4477, 0.5637, 0.8292], ["Si", "2a", 0, 0, 0], ["C", "4e", 0.0902, 0.6108, 0.9048], ["C", "4e", 0.1852, 0.112, 0.4642], ["C", "4e", 0.2267, 0.5563, 0.2761], ["C", "4e", 0.378, 0.0343, 0.5698], ["C", "4e", 0.4635, 0.725, 0.1132], ["F", "4e", 0.0684, 0.0945, 0.1518], ["F", "4e", 0.13, 0.6422, 0.6221], ["F", "4e", 0.2484, 0.0488, 0.0581]], "relaxed_in": "r²SCAN+rVV10", "starting_structure": "a measured one from the Crystallography Open Database"}, "values": {"refractive_index_at_long_wavelengths": 1.59, "electronic_permittivity": 2.52, "refractive_index_at_589_nm": 1.61, "refractive_index_at_589_nm_by_polarisation": {"at 7° from c": 1.47, "along b": 1.66, "nearly perpendicular to the bc plane": 1.68}, "birefringence_at_long_wavelengths": 0.196, "birefringence_at_589_nm": 0.211, "abbe_number": 45, "onset_of_direct_absorption_at_1_per_μm_eV": 5.88, "onset_above_band_gap_eV": 0.06, "onset_of_direct_absorption_at_10_per_μm_eV": 5.94, "direct_absorption_at_589_nm_per_μm": 0, "efficiency_of_an_ideal_solar_cell_0.5_μm_thick_by_direct_absorption_percent": 0.0}, "ground_state": {"method": "r²SCAN+rVV10", "program": "dft", "energy_above_hull_meV_per_atom": 163, "magnetic_order": "none"}, "notes_on_the_results": {"notes": ["Every transition is moved up by 0.94 eV, which makes the least direct gap 5.86 eV, as in HSE06. The band gap in HSE06 is 5.81 eV, and without phonons nothing is absorbed between the two.", "The transition across r²SCAN+rVV10's least direct gap, at the zone-boundary point k = (0.5, 0, 0), is forbidden or nearly so: its Kane energy 2|p|²/m is under 0.01 eV. The first transition at that point whose mean Kane energy is 1 eV or more lies 0.15 eV higher. But absorption is strong just above that gap, so the transition across the least direct gap doesn't describe the edge.", "Some polarisation reaches 1 per μm at 5.86 eV, and at 6.03 eV all of them do, a spread of 0.16 eV. The first polarisation lies along b and the last at 6° from c, 90° apart.", "Up to 13 eV, the mean ε₂, smoothed by 0.1 eV, has 5 peaks, of which the lowest in energy and the most prominent are 1.8 at 6.1 eV, 2.7 at 7.4 eV, 1.5 at 8.1 eV and 1.6 at 12.4 eV.", "The remaining notes are on the crystal's structure and ground state.", "Its volume ends 7% smaller than in the measured structure from which it began. The calculation leaves out thermal and zero-point expansion."]}, "run_times": {"this_property": ["HSE06 single point with band energies (78 atoms, 8 k-points, bands at 4 k-points): 44 s on 32 vCPUs (Intel Xeon).", "r²SCAN+rVV10 single point with independent-particle optics (78 atoms, 36 k-points, 295 bands, k·p interpolation between the k-points): 43 s on 16 vCPUs (AMD EPYC).", "r²SCAN+rVV10 single point with independent-particle optics (78 atoms, 36 k-points, 1 k-point for the optics, 119 empty bands): 38 s on 16 vCPUs (AMD EPYC).", "Together these used 45 vCPU-minutes."]}}